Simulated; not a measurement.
{"series": "A free film of a compound in the phase rutile (P4₂/mnm) with (110) faces, 6 layers of cations thick, in a 2×1 cell, at its crystal's own lattice, bare, doped with 1 × (1 Zn for the host's cation and 1 O vacancy) in the cell", "what_changes": "the compound", "about": "These values are gathered from the members' own records, and the series may have further members that aren't given here. A pair of members is compared in the methods that have both. The methods disagree on it if two put it in opposite orders, each by more than any stated margin, and it's otherwise too close to tell if one is within that margin. Signs are counted likewise. A percentage is null where the mean size is within the margin. Agreement between methods doesn't show that they're right.", "quantities": [{"quantity": "the segregation energy from the middle to the top layer, in eV for each atom of the first-named dopant", "methods_and_checks": ["Single points, in VASP unless another code is named, on r²SCAN+rVV10 structures that the learned potential PET-MAD searched, at 0 K with static nuclei. One-shot HSE06 is HSE06's energy and levels on r²SCAN+rVV10's orbitals, without self-consistency. Each member is in the lowest form that was found to keep its phase and its dopants' depth, and their sites in those needn't be alike. r²SCAN+rVV10's segregation energies, against 4 estimated from annealed surfaces (Y in ZrO2 and Al2O3, Ca in MgO and Mg in Al2O3): 143% off on average (our mark is 50%), and 3 are too large in size; 4 of 4 have the right sign. This missed our marks. Their trends across dopants, and the solution energies, are unchecked. A search with twice the effort, from another seed, found a lower form, by over 0.05 eV a cell, in 3 of 35 of the dopants' depths that keep their phase. The largest gain was 1.05 eV a cell, or 70% of their mean solution energy."], "members": [{"member": "TiO2", "r²SCAN+rVV10": -0.422, "r²SCAN": -0.322, "PBEsol": -0.265, "LDA": -0.313, "one-shot HSE06": -0.252}, {"member": "SnO2", "r²SCAN+rVV10": -1.97, "r²SCAN": -1.888, "PBEsol": -1.633, "LDA": -1.668, "one-shot HSE06": -1.878}], "agreement": {"margin": 0.03, "all methods": {"on_each_member's_sign": {"agree": 2, "disagree": 0}, "on_each_pair's_order": {"agree": 1, "disagree": 0}}, "r²SCAN against r²SCAN+rVV10": {"on_each_member's_sign": {"agree": 2, "disagree": 0}, "on_each_pair's_order": {"agree": 1, "disagree": 0}, "mean_difference": 0.091, "mean_absolute_difference_as_percent_of_the_mean_size": 7.6, "mean_absolute_difference_in_changes_between_members_as_percent_of_their_mean_size": 1.2}, "PBEsol against r²SCAN+rVV10": {"on_each_member's_sign": {"agree": 2, "disagree": 0}, "on_each_pair's_order": {"agree": 1, "disagree": 0}, "mean_difference": 0.247, "mean_absolute_difference_as_percent_of_the_mean_size": 20.7, "mean_absolute_difference_in_changes_between_members_as_percent_of_their_mean_size": 11.6}, "LDA against r²SCAN+rVV10": {"on_each_member's_sign": {"agree": 2, "disagree": 0}, "on_each_pair's_order": {"agree": 1, "disagree": 0}, "mean_difference": 0.206, "mean_absolute_difference_as_percent_of_the_mean_size": 17.2, "mean_absolute_difference_in_changes_between_members_as_percent_of_their_mean_size": 12.5}, "one-shot HSE06 against r²SCAN+rVV10": {"on_each_member's_sign": {"agree": 2, "disagree": 0}, "on_each_pair's_order": {"agree": 1, "disagree": 0}, "mean_difference": 0.131, "mean_absolute_difference_as_percent_of_the_mean_size": 11.0, "mean_absolute_difference_in_changes_between_members_as_percent_of_their_mean_size": 5.0}}}, {"quantity": "the segregation energy from the middle to the second layer, in eV for each atom of the first-named dopant", "methods_and_checks": ["Single points, in VASP unless another code is named, on r²SCAN+rVV10 structures that the learned potential PET-MAD searched, at 0 K with static nuclei. One-shot HSE06 is HSE06's energy and levels on r²SCAN+rVV10's orbitals, without self-consistency. Each member is in the lowest form that was found to keep its phase and its dopants' depth, and their sites in those needn't be alike. r²SCAN+rVV10's segregation energies, against 4 estimated from annealed surfaces (Y in ZrO2 and Al2O3, Ca in MgO and Mg in Al2O3): 143% off on average (our mark is 50%), and 3 are too large in size; 4 of 4 have the right sign. This missed our marks. Their trends across dopants, and the solution energies, are unchecked. A search with twice the effort, from another seed, found a lower form, by over 0.05 eV a cell, in 3 of 35 of the dopants' depths that keep their phase. The largest gain was 1.05 eV a cell, or 70% of their mean solution energy."], "members": [{"member": "TiO2", "r²SCAN+rVV10": 0.277, "r²SCAN": 0.278, "PBEsol": 0.252, "LDA": 0.273, "one-shot HSE06": 0.28}, {"member": "SnO2", "r²SCAN+rVV10": -0.115, "r²SCAN": -0.095, "PBEsol": -0.055, "LDA": -0.082, "one-shot HSE06": -0.091}], "agreement": {"margin": 0.03, "all methods": {"on_each_member's_sign": {"agree": 2, "disagree": 0}, "on_each_pair's_order": {"agree": 1, "disagree": 0}}, "r²SCAN against r²SCAN+rVV10": {"on_each_member's_sign": {"agree": 2, "disagree": 0}, "on_each_pair's_order": {"agree": 1, "disagree": 0}, "mean_difference": 0.0105, "mean_absolute_difference_as_percent_of_the_mean_size": 5.4, "mean_absolute_difference_in_changes_between_members_as_percent_of_their_mean_size": 4.8}, "PBEsol against r²SCAN+rVV10": {"on_each_member's_sign": {"agree": 2, "disagree": 0}, "on_each_pair's_order": {"agree": 1, "disagree": 0}, "mean_difference": 0.0175, "mean_absolute_difference_as_percent_of_the_mean_size": 21.7, "mean_absolute_difference_in_changes_between_members_as_percent_of_their_mean_size": 21.7}, "LDA against r²SCAN+rVV10": {"on_each_member's_sign": {"agree": 2, "disagree": 0}, "on_each_pair's_order": {"agree": 1, "disagree": 0}, "mean_difference": 0.0145, "mean_absolute_difference_as_percent_of_the_mean_size": 9.4, "mean_absolute_difference_in_changes_between_members_as_percent_of_their_mean_size": 9.4}, "one-shot HSE06 against r²SCAN+rVV10": {"on_each_member's_sign": {"agree": 2, "disagree": 0}, "on_each_pair's_order": {"agree": 1, "disagree": 0}, "mean_difference": 0.0135, "mean_absolute_difference_as_percent_of_the_mean_size": 6.9, "mean_absolute_difference_in_changes_between_members_as_percent_of_their_mean_size": 5.4}}}, {"quantity": "the segregation energy from the second to the top layer, in eV for each atom of the first-named dopant", "methods_and_checks": ["Single points, in VASP unless another code is named, on r²SCAN+rVV10 structures that the learned potential PET-MAD searched, at 0 K with static nuclei. One-shot HSE06 is HSE06's energy and levels on r²SCAN+rVV10's orbitals, without self-consistency. Each member is in the lowest form that was found to keep its phase and its dopants' depth, and their sites in those needn't be alike. r²SCAN+rVV10's segregation energies, against 4 estimated from annealed surfaces (Y in ZrO2 and Al2O3, Ca in MgO and Mg in Al2O3): 143% off on average (our mark is 50%), and 3 are too large in size; 4 of 4 have the right sign. This missed our marks. Their trends across dopants, and the solution energies, are unchecked. A search with twice the effort, from another seed, found a lower form, by over 0.05 eV a cell, in 3 of 35 of the dopants' depths that keep their phase. The largest gain was 1.05 eV a cell, or 70% of their mean solution energy."], "members": [{"member": "TiO2", "r²SCAN+rVV10": -0.699, "r²SCAN": -0.6, "PBEsol": -0.518, "LDA": -0.586, "one-shot HSE06": -0.531}, {"member": "SnO2", "r²SCAN+rVV10": -1.855, "r²SCAN": -1.792, "PBEsol": -1.577, "LDA": -1.586, "one-shot HSE06": -1.787}], "agreement": {"margin": 0.03, "all methods": {"on_each_member's_sign": {"agree": 2, "disagree": 0}, "on_each_pair's_order": {"agree": 1, "disagree": 0}}, "r²SCAN against r²SCAN+rVV10": {"on_each_member's_sign": {"agree": 2, "disagree": 0}, "on_each_pair's_order": {"agree": 1, "disagree": 0}, "mean_difference": 0.081, "mean_absolute_difference_as_percent_of_the_mean_size": 6.3, "mean_absolute_difference_in_changes_between_members_as_percent_of_their_mean_size": 3.1}, "PBEsol against r²SCAN+rVV10": {"on_each_member's_sign": {"agree": 2, "disagree": 0}, "on_each_pair's_order": {"agree": 1, "disagree": 0}, "mean_difference": 0.229, "mean_absolute_difference_as_percent_of_the_mean_size": 18.0, "mean_absolute_difference_in_changes_between_members_as_percent_of_their_mean_size": 8.4}, "LDA against r²SCAN+rVV10": {"on_each_member's_sign": {"agree": 2, "disagree": 0}, "on_each_pair's_order": {"agree": 1, "disagree": 0}, "mean_difference": 0.191, "mean_absolute_difference_as_percent_of_the_mean_size": 15.0, "mean_absolute_difference_in_changes_between_members_as_percent_of_their_mean_size": 13.5}, "one-shot HSE06 against r²SCAN+rVV10": {"on_each_member's_sign": {"agree": 2, "disagree": 0}, "on_each_pair's_order": {"agree": 1, "disagree": 0}, "mean_difference": 0.118, "mean_absolute_difference_as_percent_of_the_mean_size": 9.2, "mean_absolute_difference_in_changes_between_members_as_percent_of_their_mean_size": 8.7}}}, {"quantity": "the solution energy in the middle, against the dopants' and the host's own compounds, in eV for each atom of the first-named dopant", "methods_and_checks": ["Single points, in VASP unless another code is named, on r²SCAN+rVV10 structures that the learned potential PET-MAD searched, at 0 K with static nuclei. One-shot HSE06 is HSE06's energy and levels on r²SCAN+rVV10's orbitals, without self-consistency. Each member is in the lowest form that was found to keep its phase and its dopants' depth, and their sites in those needn't be alike. r²SCAN+rVV10's segregation energies, against 4 estimated from annealed surfaces (Y in ZrO2 and Al2O3, Ca in MgO and Mg in Al2O3): 143% off on average (our mark is 50%), and 3 are too large in size; 4 of 4 have the right sign. This missed our marks. Their trends across dopants, and the solution energies, are unchecked. A search with twice the effort, from another seed, found a lower form, by over 0.05 eV a cell, in 3 of 35 of the dopants' depths that keep their phase. The largest gain was 1.05 eV a cell, or 70% of their mean solution energy."], "members": [{"member": "TiO2", "r²SCAN+rVV10": 1.673, "r²SCAN": 1.603, "PBEsol": 1.503, "LDA": 1.507, "one-shot HSE06": 1.573}, {"member": "SnO2", "r²SCAN+rVV10": 2.385, "r²SCAN": 2.283, "PBEsol": 2.095, "LDA": 2.242, "one-shot HSE06": 2.236}], "agreement": {"margin": 0.03, "all methods": {"on_each_member's_sign": {"agree": 2, "disagree": 0}, "on_each_pair's_order": {"agree": 1, "disagree": 0}}, "r²SCAN against r²SCAN+rVV10": {"on_each_member's_sign": {"agree": 2, "disagree": 0}, "on_each_pair's_order": {"agree": 1, "disagree": 0}, "mean_difference": -0.086, "mean_absolute_difference_as_percent_of_the_mean_size": 4.2, "mean_absolute_difference_in_changes_between_members_as_percent_of_their_mean_size": 4.5}, "PBEsol against r²SCAN+rVV10": {"on_each_member's_sign": {"agree": 2, "disagree": 0}, "on_each_pair's_order": {"agree": 1, "disagree": 0}, "mean_difference": -0.23, "mean_absolute_difference_as_percent_of_the_mean_size": 11.3, "mean_absolute_difference_in_changes_between_members_as_percent_of_their_mean_size": 16.9}, "LDA against r²SCAN+rVV10": {"on_each_member's_sign": {"agree": 2, "disagree": 0}, "on_each_pair's_order": {"agree": 1, "disagree": 0}, "mean_difference": -0.154, "mean_absolute_difference_as_percent_of_the_mean_size": 7.6, "mean_absolute_difference_in_changes_between_members_as_percent_of_their_mean_size": 3.2}, "one-shot HSE06 against r²SCAN+rVV10": {"on_each_member's_sign": {"agree": 2, "disagree": 0}, "on_each_pair's_order": {"agree": 1, "disagree": 0}, "mean_difference": -0.124, "mean_absolute_difference_as_percent_of_the_mean_size": 6.1, "mean_absolute_difference_in_changes_between_members_as_percent_of_their_mean_size": 6.9}}}, {"quantity": "the solution energy in the top layer, against the dopants' and the host's own compounds, in eV for each atom of the first-named dopant", "methods_and_checks": ["Single points, in VASP unless another code is named, on r²SCAN+rVV10 structures that the learned potential PET-MAD searched, at 0 K with static nuclei. One-shot HSE06 is HSE06's energy and levels on r²SCAN+rVV10's orbitals, without self-consistency. Each member is in the lowest form that was found to keep its phase and its dopants' depth, and their sites in those needn't be alike. r²SCAN+rVV10's segregation energies, against 4 estimated from annealed surfaces (Y in ZrO2 and Al2O3, Ca in MgO and Mg in Al2O3): 143% off on average (our mark is 50%), and 3 are too large in size; 4 of 4 have the right sign. This missed our marks. Their trends across dopants, and the solution energies, are unchecked. A search with twice the effort, from another seed, found a lower form, by over 0.05 eV a cell, in 3 of 35 of the dopants' depths that keep their phase. The largest gain was 1.05 eV a cell, or 70% of their mean solution energy."], "members": [{"member": "TiO2", "r²SCAN+rVV10": 1.25, "r²SCAN": 1.282, "PBEsol": 1.238, "LDA": 1.194, "one-shot HSE06": 1.321}, {"member": "SnO2", "r²SCAN+rVV10": 0.415, "r²SCAN": 0.395, "PBEsol": 0.463, "LDA": 0.575, "one-shot HSE06": 0.358}], "agreement": {"margin": 0.03, "all methods": {"on_each_member's_sign": {"agree": 2, "disagree": 0}, "on_each_pair's_order": {"agree": 1, "disagree": 0}}, "r²SCAN against r²SCAN+rVV10": {"on_each_member's_sign": {"agree": 2, "disagree": 0}, "on_each_pair's_order": {"agree": 1, "disagree": 0}, "mean_difference": 0.006, "mean_absolute_difference_as_percent_of_the_mean_size": 3.1, "mean_absolute_difference_in_changes_between_members_as_percent_of_their_mean_size": 6.2}, "PBEsol against r²SCAN+rVV10": {"on_each_member's_sign": {"agree": 2, "disagree": 0}, "on_each_pair's_order": {"agree": 1, "disagree": 0}, "mean_difference": 0.018, "mean_absolute_difference_as_percent_of_the_mean_size": 3.6, "mean_absolute_difference_in_changes_between_members_as_percent_of_their_mean_size": 7.2}, "LDA against r²SCAN+rVV10": {"on_each_member's_sign": {"agree": 2, "disagree": 0}, "on_each_pair's_order": {"agree": 1, "disagree": 0}, "mean_difference": 0.052, "mean_absolute_difference_as_percent_of_the_mean_size": 13.0, "mean_absolute_difference_in_changes_between_members_as_percent_of_their_mean_size": 25.9}, "one-shot HSE06 against r²SCAN+rVV10": {"on_each_member's_sign": {"agree": 2, "disagree": 0}, "on_each_pair's_order": {"agree": 1, "disagree": 0}, "mean_difference": 0.007, "mean_absolute_difference_as_percent_of_the_mean_size": 7.7, "mean_absolute_difference_in_changes_between_members_as_percent_of_their_mean_size": 15.3}}}, {"quantity": "the change in the top's vacuum level over the bottom's, with the dopants in the top layer, in eV", "methods_and_checks": ["Single points, in VASP unless another code is named, on r²SCAN+rVV10 structures that the learned potential PET-MAD searched, at 0 K with static nuclei. One-shot HSE06 is HSE06's energy and levels on r²SCAN+rVV10's orbitals, without self-consistency. Each member is in the lowest form that was found to keep its phase and its dopants' depth, and their sites in those needn't be alike. It hasn't been checked against measurements. A search with twice the effort, from another seed, found a lower form, by over 0.05 eV a cell, in 3 of 35 of the dopants' depths that keep their phase. The largest gain was 1.05 eV a cell, or 70% of their mean solution energy. A doped film often has several nearly tied forms, and which is lowest can change the vacuum's step by 1 eV, or as much as its whole size."], "members": [{"member": "TiO2", "r²SCAN+rVV10": -0.37, "r²SCAN": -0.37, "PBEsol": -0.34, "LDA": -0.34}, {"member": "SnO2", "r²SCAN+rVV10": -0.69, "r²SCAN": -0.7, "PBEsol": -0.59, "LDA": -0.59}], "agreement": {"margin": 0.05, "all methods": {"on_each_member's_sign": {"agree": 2, "disagree": 0}, "on_each_pair's_order": {"agree": 1, "disagree": 0}}, "r²SCAN against r²SCAN+rVV10": {"on_each_member's_sign": {"agree": 2, "disagree": 0}, "on_each_pair's_order": {"agree": 1, "disagree": 0}, "mean_difference": -0.005, "mean_absolute_difference_as_percent_of_the_mean_size": 0.9, "mean_absolute_difference_in_changes_between_members_as_percent_of_their_mean_size": 3.1}, "PBEsol against r²SCAN+rVV10": {"on_each_member's_sign": {"agree": 2, "disagree": 0}, "on_each_pair's_order": {"agree": 1, "disagree": 0}, "mean_difference": 0.065, "mean_absolute_difference_as_percent_of_the_mean_size": 12.3, "mean_absolute_difference_in_changes_between_members_as_percent_of_their_mean_size": 21.9}, "LDA against r²SCAN+rVV10": {"on_each_member's_sign": {"agree": 2, "disagree": 0}, "on_each_pair's_order": {"agree": 1, "disagree": 0}, "mean_difference": 0.065, "mean_absolute_difference_as_percent_of_the_mean_size": 12.3, "mean_absolute_difference_in_changes_between_members_as_percent_of_their_mean_size": 21.9}}}]}